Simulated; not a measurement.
{"series": "Binding of L, with a charge of 0, to give Ce(III) with 1 × L, at a net charge of +3", "what_changes": "the ligand L", "about": "These values are gathered from the members' own records, and the series may have further members that aren't given here. A pair of members is compared in the methods that have both. The methods disagree on it if two put it in opposite orders, each by more than any stated margin, and it's otherwise too close to tell if one is within that margin. Signs are counted likewise. A percentage is null where the mean size is within the margin. Agreement between methods doesn't show that they're right.", "quantities": [{"quantity": "log₁₀ K of binding, with 12 outer waters", "methods_and_checks": ["Single points in def2-TZVPD and SMD water, with any CCSD(T) in a local approximation (DLPNO) and near its basis limit, on B3LYP-D4's structures and vibrations of the lowest forms that a learned potential proposed, at 25 °C. Any CCSD(T) has ωB97M-V's outer waters. All methods share their arrangements, which scatter by about 6 kJ/mol a solute, so small differences between members may be chance. Against 553 binding constants that were measured, or follow from measured constants, ωB97M-V's values with 12 outer waters were 2.5 powers of ten off on average (50% of their mean size), with a mean error of +1.8. The other methods' average misses were: PBE0-D3(BJ) 3.3, r²SCAN-D4 2.9, CCSD(T) 2.5 (on 131). Between like-charged cases that differ only in the ion or the ligand, the 2741 changes were off by 67% of their measured mean size, and 92% of the 1754 of a power of ten or more had the right sign. Within one oxidation state, the 2708 changes were off by 67% of their measured mean size, and 92% of the 1736 of a power of ten or more had the right sign. The check of ωB97M-V, whose marks were 2 powers of ten, 50% and 85%, was missed."], "members": [{"member": "ammonia, as NH₃", "note": "[Ce(H₂O)₈]³⁺ + NH₃ ⇌ [Ce(NH₃)(H₂O)₈]³⁺.", "ωB97M-V": 4.3, "PBE0-D3(BJ)": 1.6, "r²SCAN-D4": 3.1}, {"member": "ethylene glycol, as C₂H₆O₂", "note": "[Ce(H₂O)₈]³⁺ + C₂H₆O₂ ⇌ [Ce(C₂H₆O₂)(H₂O)₆]³⁺ + 2 H₂O.", "ωB97M-V": 2.8, "PBE0-D3(BJ)": 3.6, "r²SCAN-D4": 2.8}, {"member": "hydroxylamine, as NH₂OH", "note": "[Ce(H₂O)₈]³⁺ + NH₂OH ⇌ [Ce(NH₂OH)(H₂O)₇]³⁺ + H₂O.", "ωB97M-V": 1.8, "PBE0-D3(BJ)": 2.5, "r²SCAN-D4": 2.7}, {"member": "triethanolamine, as C₆H₁₅NO₃", "note": "[Ce(H₂O)₈]³⁺ + C₆H₁₅NO₃ ⇌ [Ce(C₆H₁₅NO₃)(H₂O)₅]³⁺ + 3 H₂O.", "ωB97M-V": 6.5, "PBE0-D3(BJ)": 5.1, "r²SCAN-D4": 5.1}, {"member": "urea, as CH₄N₂O", "note": "[Ce(H₂O)₈]³⁺ + CH₄N₂O ⇌ [Ce(CH₄N₂O)(H₂O)₇]³⁺ + H₂O.", "ωB97M-V": 1.9, "PBE0-D3(BJ)": 2.0, "r²SCAN-D4": 2.2}], "agreement": {"margin": 0.5, "all methods": {"on_each_member's_sign": {"agree": 5, "disagree": 0}, "on_each_pair's_order": {"agree": 5, "disagree": 2, "too_close_to_tell": 3}}, "PBE0-D3(BJ) against ωB97M-V": {"on_each_member's_sign": {"agree": 5, "disagree": 0}, "on_each_pair's_order": {"agree": 6, "disagree": 2, "too_close_to_tell": 2}, "mean_difference": -0.5, "mean_absolute_difference_as_percent_of_the_mean_size": 32.9, "mean_absolute_difference_in_changes_between_members_as_percent_of_their_mean_size": 77.1}, "r²SCAN-D4 against ωB97M-V": {"on_each_member's_sign": {"agree": 5, "disagree": 0}, "on_each_pair's_order": {"agree": 6, "disagree": 0, "too_close_to_tell": 4}, "mean_difference": -0.28, "mean_absolute_difference_as_percent_of_the_mean_size": 22.0, "mean_absolute_difference_in_changes_between_members_as_percent_of_their_mean_size": 51.7}}}, {"quantity": "log₁₀ K of binding, with no outer waters", "methods_and_checks": ["Single points in def2-TZVPD and SMD water, with any CCSD(T) in a local approximation (DLPNO) and near its basis limit, on B3LYP-D4's structures and vibrations of the lowest forms that a learned potential proposed, at 25 °C. Each species' form was chosen by ωB97M-V, allowing for outer waters, and so needn't be its lowest without them, or in another method. Against 553 binding constants that were measured, or follow from measured constants, ωB97M-V's values with no outer waters were 9.3 powers of ten off on average (185% of their mean size), with a mean error of +9.3. The other methods' average misses were: PBE0-D3(BJ) 10.0, r²SCAN-D4 10.1, LC-ωPBE-D3(BJ) 10.4, CCSD(T) 9.1 (on 188). Between like-charged cases that differ only in the ion or the ligand, the 2741 changes were off by 121% of their measured mean size, and 93% of the 1754 of a power of ten or more had the right sign. Within one oxidation state, the 2708 changes were off by 120% of their measured mean size, and 93% of the 1736 of a power of ten or more had the right sign. The check of ωB97M-V, whose marks were 2 powers of ten, 50% and 85%, was missed."], "members": [{"member": "ammonia, as NH₃", "note": "[Ce(H₂O)₈]³⁺ + NH₃ ⇌ [Ce(NH₃)(H₂O)₈]³⁺.", "ωB97M-V": 0.1, "PBE0-D3(BJ)": -0.2, "r²SCAN-D4": 0.7, "LC-ωPBE-D3(BJ)": -0.4}, {"member": "ethylene glycol, as C₂H₆O₂", "note": "[Ce(H₂O)₈]³⁺ + C₂H₆O₂ ⇌ [Ce(C₂H₆O₂)(H₂O)₆]³⁺ + 2 H₂O.", "ωB97M-V": 0.0, "PBE0-D3(BJ)": -0.1, "r²SCAN-D4": -0.4, "LC-ωPBE-D3(BJ)": 0.6}, {"member": "hydroxylamine, as NH₂OH", "note": "[Ce(H₂O)₈]³⁺ + NH₂OH ⇌ [Ce(NH₂OH)(H₂O)₇]³⁺ + H₂O.", "ωB97M-V": -0.2, "PBE0-D3(BJ)": 1.0, "r²SCAN-D4": 1.4, "LC-ωPBE-D3(BJ)": 0.6}, {"member": "triethanolamine, as C₆H₁₅NO₃", "note": "[Ce(H₂O)₈]³⁺ + C₆H₁₅NO₃ ⇌ [Ce(C₆H₁₅NO₃)(H₂O)₅]³⁺ + 3 H₂O.", "ωB97M-V": 7.3, "PBE0-D3(BJ)": 6.6, "r²SCAN-D4": 6.0, "LC-ωPBE-D3(BJ)": 8.3}, {"member": "urea, as CH₄N₂O", "note": "[Ce(H₂O)₈]³⁺ + CH₄N₂O ⇌ [Ce(CH₄N₂O)(H₂O)₇]³⁺ + H₂O.", "ωB97M-V": 0.8, "PBE0-D3(BJ)": 1.0, "r²SCAN-D4": 0.9, "LC-ωPBE-D3(BJ)": 0.9}], "agreement": {"margin": 0.5, "all methods": {"on_each_member's_sign": {"agree": 2, "disagree": 0, "too_close_to_tell": 3}, "on_each_pair's_order": {"agree": 4, "disagree": 1, "too_close_to_tell": 5}}, "PBE0-D3(BJ) against ωB97M-V": {"on_each_member's_sign": {"agree": 2, "disagree": 0, "too_close_to_tell": 3}, "on_each_pair's_order": {"agree": 6, "disagree": 0, "too_close_to_tell": 4}, "mean_difference": 0.06, "mean_absolute_difference_as_percent_of_the_mean_size": 29.8, "mean_absolute_difference_in_changes_between_members_as_percent_of_their_mean_size": 27.2}, "r²SCAN-D4 against ωB97M-V": {"on_each_member's_sign": {"agree": 2, "disagree": 0, "too_close_to_tell": 3}, "on_each_pair's_order": {"agree": 5, "disagree": 0, "too_close_to_tell": 5}, "mean_difference": 0.12, "mean_absolute_difference_as_percent_of_the_mean_size": 47.6, "mean_absolute_difference_in_changes_between_members_as_percent_of_their_mean_size": 43.0}, "LC-ωPBE-D3(BJ) against ωB97M-V": {"on_each_member's_sign": {"agree": 2, "disagree": 0, "too_close_to_tell": 3}, "on_each_pair's_order": {"agree": 5, "disagree": 0, "too_close_to_tell": 5}, "mean_difference": 0.4, "mean_absolute_difference_as_percent_of_the_mean_size": 35.7, "mean_absolute_difference_in_changes_between_members_as_percent_of_their_mean_size": 23.4}}}, {"quantity": "the product's shortest bond from the centre to that ligand, in Å", "methods_and_checks": ["B3LYP-D4 in C-PCM water, with no outer waters. Each species' form was chosen by ωB97M-V, allowing for outer waters, and so needn't be its lowest without them, or in another method."], "members": [{"member": "ammonia, as NH₃", "note": "In [Ce(NH₃)(H₂O)₈]³⁺.", "B3LYP-D4": 2.654}, {"member": "ethylene glycol, as C₂H₆O₂", "note": "In [Ce(C₂H₆O₂)(H₂O)₆]³⁺.", "B3LYP-D4": 2.576}, {"member": "hydroxylamine, as NH₂OH", "note": "In [Ce(NH₂OH)(H₂O)₇]³⁺.", "B3LYP-D4": 2.362}, {"member": "triethanolamine, as C₆H₁₅NO₃", "note": "In [Ce(C₆H₁₅NO₃)(H₂O)₅]³⁺.", "B3LYP-D4": 2.528}, {"member": "urea, as CH₄N₂O", "note": "In [Ce(CH₄N₂O)(H₂O)₇]³⁺.", "B3LYP-D4": 2.419}]}]}